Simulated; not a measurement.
{"formula": "C2H7K2NO13V2", "space_group": "P-1", "property": "refractive index and optical absorption", "method": {"name": "r²SCAN+U+rVV10 by independent particles, moved to HSE06's gap, without excitons, local fields, phonons or spin–orbit coupling", "program": "dft", "known_error": "In our tests on 54 crystals with direct gaps over 1.2 eV, it missed the refractive index measured below the gap by 3% on average, while Abbe numbers were about a quarter too high, and absorption near the edge was often only half the measured."}, "notes": ["The onsets share the error of HSE06's gap. In our tests on 35 oxides of early transition metals to which it gave over 4 eV, HSE06's gap was always wider than the measured one, mostly an edge of absorption, by 1.0 eV on average.", "The remaining notes are on the crystal's structure and ground state.", "In our tests on oxides, the gap in r²SCAN with a U missed measured ones by 0.5 eV on average, and was about as often too wide as too narrow."], "structure": {"cell": {"a": 7.538, "b": 7.839, "c": 11.692, "alpha": 71.99, "beta": 72.96, "gamma": 65.67}, "sites": [["K", "2i", 0.2096, 0.4505, 0.0752], ["K", "2i", 0.2805, 0.2205, 0.5131], ["V", "2i", 0.1839, 0.6331, 0.6278], ["V", "2i", 0.3166, 0.8018, 0.8109], ["C", "2i", 0.2842, 0.7644, 0.23], ["C", "2i", 0.4601, 0.5839, 0.2543], ["O", "2i", 0.0246, 0.4853, 0.7117], ["O", "2i", 0.0419, 0.8756, 0.833], ["O", "2i", 0.0872, 0.3158, 0.3316], ["O", "2i", 0.1356, 0.8983, 0.5776], ["O", "2i", 0.1363, 0.6758, 0.8281], ["O", "2i", 0.1747, 0.2395, 0.9476], ["O", "2i", 0.2519, 0.5788, 0.4949], ["O", "2i", 0.2877, 0.059, 0.7495], ["O", "2i", 0.3277, 0.7972, 0.611], ["O", "2i", 0.3528, 0.7525, 0.9486], ["O", "2i", 0.4087, 0.4109, 0.7025], ["O", "2i", 0.4588, 0.443, 0.2241], ["O", "2i", 0.4905, 0.9362, 0.7159], ["N", "2i", 0.2487, 0.8988, 0.3052], ["H", "2i", 0.1124, 0.157, 0.0119], ["H", "2i", 0.1141, 1.0077, 0.2955], ["H", "2i", 0.1532, 0.7258, 0.2496], ["H", "2i", 0.2386, 0.8291, 0.396], ["H", "2i", 0.3109, 0.832, 0.1328], ["H", "2i", 0.225, 0.1823, 0.8761], ["H", "2i", 0.3587, 0.9585, 0.2824]], "relaxed_in": "r²SCAN+U+rVV10 (U = 1 eV on V)", "starting_structure": "a measured one from the Crystallography Open Database"}, "values": {"refractive_index_at_long_wavelengths": 1.75, "electronic_permittivity": 3.06, "refractive_index_at_589_nm": 1.78, "refractive_index_at_589_nm_by_polarisation": {"at 56° from b": 1.74, "nearly perpendicular to the ab plane": 1.77, "at 32° from a": 1.84}, "birefringence_at_long_wavelengths": 0.083, "birefringence_at_589_nm": 0.098, "abbe_number": 29, "onset_of_direct_absorption_at_1_per_μm_eV": 4.19, "onset_above_band_gap_eV": 0.0, "onset_of_direct_absorption_at_10_per_μm_eV": 4.35, "direct_absorption_at_589_nm_per_μm": 0, "efficiency_of_an_ideal_solar_cell_0.5_μm_thick_by_direct_absorption_percent": 0.0}, "ground_state": {"method": "r²SCAN+U+rVV10", "program": "dft", "energy_above_hull_meV_per_atom": 447, "magnetic_order": "none"}, "notes_on_the_results": {"notes": ["Every transition is moved up by 1.39 eV, which makes the least direct gap 4.19 eV, as in HSE06. That is also its band gap.", "The transition across r²SCAN+U+rVV10's least direct gap, at Γ, is weak: its Kane energy 2|p|²/m is 0.02 eV, as a mean over polarisations. That is summed over the 2 transitions within about 0.03 eV of the lowest. The first transition at that point whose mean Kane energy is 1 eV or more lies 2.39 eV higher.", "Some polarisation reaches 1 per μm at 4.19 eV, and at 4.51 eV all of them do, a spread of 0.31 eV. The first polarisation lies at 14° from a and the last at 16° from c, 73° apart.", "Up to 11 eV, the mean ε₂, smoothed by 0.1 eV, has 5 peaks, of which the lowest in energy and the most prominent are 1.1 at 4.4 eV, 6.9 at 7.1 eV, 2.3 at 8.2 eV and 2.7 at 10.0 eV."]}, "run_times": {"this_property": ["HSE06 single point with band energies (54 atoms, 18 k-points, bands at 6 k-points): 64 s on 32 vCPUs (Intel Xeon).", "r²SCAN+U+rVV10 single point with independent-particle optics (54 atoms, 80 k-points, 300 bands, k·p interpolation between the k-points): 91 s on 16 vCPUs (AMD EPYC).", "r²SCAN+U+rVV10 single point with independent-particle optics (54 atoms, 80 k-points, 1 k-point for the optics, 98 empty bands): 2.1 min on 16 vCPUs (Intel Xeon).", "Together these used 93 vCPU-minutes."]}}